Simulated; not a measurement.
{"formula": "TiCoPtZn", "space_group": "F-43m", "property": "Bader charges", "method": {"name": "r²SCAN, with Bader's analysis of the density", "program": "our DFT code", "known_error": "In our tests on over 100 crystals, our DFT code's and VASP's mean charges of an element differed by 0.01 e in the median, and by about 0.3 e at most, in perchlorates, where our DFT code's match a calculation with all the electrons."}, "notes": ["A Bader charge is not an oxidation state: in a salt it's usually smaller, and in an alloy it also counts how the atoms share the space.", "Our own script averages the atoms' charges, and gives any maximum of the density on a bond between two like atoms of a non-metal or metalloid to those atoms.", "Electrons between the atoms, as in an electride, count as an atom's unless the density has a maximum there.", "The values leave out spin–orbit coupling.", "The remaining notes are on the crystal's structure and ground state.", "r²SCAN can give a metal moments that are too large, or that the real one lacks, and can choose the wrong order."], "values": {"mean_charges_e": {"Ti": 1.52, "Co": -0.19, "Pt": -1.6, "Zn": 0.28}, "mean_basin_volumes_Å3": {"Ti": 9.2, "Co": 13.2, "Pt": 21.2, "Zn": 11.4}}, "structure": {"cell": {"a": 6.036}, "sites": [["Ti", "4a", 0, 0, 0], ["Co", "4c", 0.25, 0.25, 0.25], ["Pt", "4d", 0.75, 0.75, 0.75], ["Zn", "4b", 0.5, 0.5, 0.5]], "relaxed_in": "r²SCAN", "starting_structure": "a calculated one from the Alexandria database"}, "ground_state": {"method": "r²SCAN", "program": "our DFT code", "energy_above_hull_meV_per_atom": 0, "magnetic_order": "antiferromagnetic"}, "run_times": {"this_property": ["Our DFT code, r²SCAN single point with Bader charges (8 atoms, 768 k-points, spin-polarised): 2.5 min on 4 vCPUs (Intel Xeon)."]}}